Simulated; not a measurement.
{"molecule": "Mn(EtCp)2", "what": "How bis(ethylcyclopentadienyl)manganese ionises, takes up an electron and breaks into ions, in the gas", "formula": "C14H18Mn", "ligands": {"EtCp": "ethylcyclopentadienyl"}, "about": "Each species is calculated as one molecule in vacuum, in its lowest form found. Molecules are chosen to fill series, and some have never been made.", "series": ["The ions of M(EtCp)2, in the gas", "The ions of Mn(EtCp)X, in the gas", "The ions of MnX2, in the gas", "The ions of Mn(EtCp)₂₋ₙFₙ, in the gas", "The ions of Mn(EtCp)₂₋ₙ(OH)ₙ, in the gas", "Ions by the loss of EtCp from M(EtCp)2, in the gas", "Ions by the loss of EtCp from Mn(EtCp)X, in the gas", "Ions by the loss of X from Mn(EtCp)X, in the gas", "Ions by the loss of X from MnX2, in the gas"], "method": {"program": "PySCF 2.15.1, with density fitting. Our own code converges most of its orbitals, by direct minimisation, moves the atoms, and does some of its sums in a faster order.", "structures": "Relaxed in ωB97X-D3(BJ) and def2-TZVP (def2-SVP on C and H past 12 atoms), with core potentials beyond Kr, and with diffuse s and p functions for an anion. Differences of its forces gave the harmonic vibrations. Hirshfeld's charges and spins rest on spherical, spin-restricted Hartree–Fock atoms in their ground configurations, with fractional fillings.", "search": "A neutral's shapes, conformers and spins were searched with the learned potential OrbMol-v2, and then with DFT. Each ion was relaxed in its likely spins, first in def2-SVP, from the neutral's structure, from forms that the potential proposed and, with up to 8 atoms, from stretched and bent ones. It's the lowest form that any start reached, even if its bonds changed. Other isomers weren't searched for, and may lie lower.", "energies": "Differences of single points on those structures, with all electrons and scalar relativity (X2C), in x2c-TZVPPall with diffuse s, p and d functions (on H, x2c-TZVPall with a diffuse s). Each electronic state is the lowest found in ωB97X-D3(BJ), and the other methods start from it. Open shells are unrestricted, and so is a singlet where that was found to lower it. The main method is ωB97M-V, whose VV10 term is added after convergence, and B2GP-PLYP is a double hybrid. Each species has the spin that is lowest in ωB97M-V, unless all three other functionals put another lower. PBE0, and r²SCAN more so, tend to spread a hole or an extra electron too widely, which makes such ions too stable. An anion counts only if it holds its electron, in ωB97M-V and at its own structure, since the energy of one that doesn't depends on the basis.", "shared_terms": "Every method's value includes the same spin–orbit shift, from two-component X2C with Boettger's screening, in a split-valence basis, with 30% exact and 70% non-collinear Slater exchange, whose spin part is scaled where a transition metal's spin would otherwise change. In tests that scaling itself lowered a state by up to 0.14 eV (2% of an ionisation energy), and which states had it isn't recorded. The shift can also miss much of a degenerate level's lowering, which matters most in small radicals of heavy metals. Adiabatic values and thresholds are for 0 K, with the same unscaled zero-point energies. Vertical ones have none. An affinity is positive where the anion lies below the neutral.", "neutrals_whose_search_was_refined_in_PBE0-D3(BJ)_in_dft": ["Mn(EtCp)2", "Mn(EtCp)", "EtCp"]}, "checks_against_measurements": ["On 24 measured vertical ionisation energies of transition metals' compounds (d⁰ and d¹⁰ halides and oxides, metallocenes and two carbonyls), ωB97M-V is off by a mean of 0.22 eV (2.3%), which passes the limit of 5% that was set beforehand, as do its trends. Its mean signed error is -0.7%, and its largest is 0.64 eV. Its differences between related molecules are 32% off, and 27 of the 30 that are clearly not zero have the right sign. The other methods' mean errors are PBE0-D3(BJ) 3.5% on 24, r²SCAN-D4 4.2% on 24, B2GP-PLYP-D3(BJ) 4.2% on 24, CCSD(T) 1.6% on 16.", "On 23 measured adiabatic ionisation energies of transition metals' compounds (small oxides, carbonyls, Cp compounds and three monofluorides), ωB97M-V is off by a mean of 0.22 eV (2.9%), which passes the limit of 5% that was set beforehand, as do its trends. Its mean signed error is -1.8%, and its largest is 0.68 eV. Its differences between related molecules are 16% off, and 37 of the 38 that are clearly not zero have the right sign. The other methods' mean errors are PBE0-D3(BJ) 2.4% on 23, r²SCAN-D4 2.7% on 23, B2GP-PLYP-D3(BJ) 7.1% on 23, CCSD(T) 1.7% on 14.", "On 36 measured adiabatic electron affinities of transition metals' compounds (mostly oxides and carbonyls, with only two halides), ωB97M-V is off by a mean of 0.20 eV (9.8%), which passes the limit of 12% that was set beforehand, as do its trends. It had no case like this one, so this counts as unchecked.", "On 14 measured vertical detachment energies (two thirds of them of metal halides' closed-shell anions), ωB97M-V is off by a mean of 0.13 eV (2.7%), but that is too few to judge. It gave no value for 1 more. Its mean signed error is -2.0%, and its largest is 0.22 eV. Its differences between related molecules are 17% off, and 5 of the 5 that are clearly not zero have the right sign. The other methods' mean errors are PBE0-D3(BJ) 11.1% on 14, r²SCAN-D4 15.0% on 14, B2GP-PLYP-D3(BJ) 5.4% on 14, CCSD(T) 1.2% on 14.", "On 16 measured thresholds of dissociative ionisation (of halomethanes, three hydrides and three carbonyls), ωB97M-V is off by a mean of 0.25 eV (2.1%), which passes the limit of 3% that was set beforehand, as do its trends. It had no case like this one, so this counts as unchecked.", "Vertical affinities and the other thresholds have no check of their own."], "check_of_the_search": "120 of these molecules, of up to 25 atoms, were drawn at random and calculated again from other starts, with twice the search. Of 63 main-group ones, 59 kept their ionisation energies and adiabatic affinity within 0.05 eV (about 0.5% of an ionisation energy), and in 1 a value changed by over 0.2 eV or only one search found the ion. Of 57 with a transition metal, 54 kept their ionisation energies and adiabatic affinity within 0.05 eV (about 0.5% of an ionisation energy), and in none a value changed by over 0.2 eV or only one search found the ion.", "check_in_a_second_code": "Psi4 1.11 repeated ωB97M-V's single points for 56 small molecules drawn at random, from its own first guess and with no search for the electronic state. Of 99 adiabatic ionisation energies and affinities, 88 agree within 0.02 eV (about 0.2% of an ionisation energy, or 1% of an affinity), and 9 differ by over 0.1 eV. In 8 of those Psi4's total energies are the higher, as they would be if it stopped in a higher state. The median difference is 0.3 meV. ", "doubts": ["Some of these results are doubtful; see the notes after them."], "ionisation": {"vertical_ionisation_energy": {"eV": {"ωB97M-V": 6.01, "PBE0-D3(BJ)": 5.63, "r²SCAN-D4": 5.54, "B2GP-PLYP-D3(BJ)": 5.51}, "agreement": "They agree on its sign, and span 0.50 eV (8% of ωB97M-V's).", "of_which_eV": {"spin–orbit": 0.0}}, "adiabatic_ionisation_energy": {"eV": {"ωB97M-V": 6.01, "PBE0-D3(BJ)": 5.63, "r²SCAN-D4": 5.53, "B2GP-PLYP-D3(BJ)": 5.51}, "agreement": "They agree on its sign, and span 0.50 eV (8% of ωB97M-V's).", "of_which_eV": {"zero-point": 0.01, "spin–orbit": 0.0}}, "the_ion's_relaxation_from_the_neutral's_structure_in_ωB97M-V_eV": -0.01, "the_orbital_that_is_emptied_in_ωB97M-V": {"percent_on": {"Mn 3d": 91, "Mn 4s": 4}, "rms_radius_Å": 1.1, "without_that_electron_it_is_a": "triplet"}}, "attachment": {"vertical_electron_affinity": {"eV": {"ωB97M-V": 0.15, "PBE0-D3(BJ)": 0.16, "r²SCAN-D4": 0.42, "B2GP-PLYP-D3(BJ)": 0.89}, "agreement": "They agree on its sign, and span 0.74 eV (493% of ωB97M-V's).", "of_which_eV": {"spin–orbit": 0.0}}, "adiabatic_electron_affinity": {"eV": {"ωB97M-V": 0.36, "PBE0-D3(BJ)": 0.44, "r²SCAN-D4": 0.75, "B2GP-PLYP-D3(BJ)": 1.36}, "agreement": "They agree on its sign, and span 1.00 eV (278% of ωB97M-V's).", "of_which_eV": {"zero-point": 0.1, "spin–orbit": 0.0}}, "anion's_vertical_detachment_energy": {"eV": {"ωB97M-V": 0.53, "PBE0-D3(BJ)": 0.57, "r²SCAN-D4": 0.83, "B2GP-PLYP-D3(BJ)": 1.39}, "agreement": "They agree on its sign, and span 0.86 eV (162% of ωB97M-V's).", "of_which_eV": {"spin–orbit": 0.0}}, "the_ion's_relaxation_from_the_neutral's_structure_in_ωB97M-V_eV": -0.12, "the_extra_electron's_orbital_in_the_relaxed_anion_in_ωB97M-V": {"percent_on": {"Mn 3d": 78, "C 2p": 20}, "rms_radius_Å": 1.4, "without_that_electron_it_is_a": "doublet"}}, "breaking": {"a_threshold_is": "The least energy that an electron has to bring, for two parts at rest in their lowest forms. An ion can appear later than that, since no barrier or rate of breaking is calculated, and attachment happens only at the molecule's resonances, which aren't calculated either. A negative threshold means that the step gives out energy. To break a bond into neutrals or an ion pair, an electron usually has to excite the molecule first, which can take several eV more than the energy given. Only the breaks that are listed were calculated, and another, such as one within a ligand or the loss of H2 or HX, may need less.", "breaks": [{"parts": [{"species": "Mn(EtCp)", "name": "(ethylcyclopentadienyl)manganese", "spins": {"Mn(EtCp)": "septet", "Mn(EtCp)⁺": "sextet", "Mn(EtCp)⁻": "sextet"}, "in_ωB97M-V_eV": {"adiabatic ionisation energy": 6.42, "adiabatic electron affinity": 0.78}}, {"species": "EtCp", "name": "ethylcyclopentadienyl radical", "spins": {"EtCp": "doublet", "EtCp⁺": "triplet", "EtCp⁻": "singlet"}, "in_ωB97M-V_eV": {"adiabatic ionisation energy": 7.92, "adiabatic electron affinity": 1.67}}], "thresholds": [{"bond dissociation energy at 0 K": "Mn(EtCp)2 → Mn(EtCp) + EtCp", "eV": {"ωB97M-V": 3.14, "PBE0-D3(BJ)": 2.56, "r²SCAN-D4": 2.97, "B2GP-PLYP-D3(BJ)": 2.89}, "agreement": "They agree on its sign, and span 0.58 eV (18% of ωB97M-V's).", "of_which_eV": {"zero-point": -0.2, "spin–orbit": 0.0}}, {"dissociative ionisation": "e⁻ + Mn(EtCp)2 → Mn(EtCp)⁺ + EtCp + 2 e⁻", "eV": {"ωB97M-V": 9.55, "PBE0-D3(BJ)": 9.08, "r²SCAN-D4": 9.61, "B2GP-PLYP-D3(BJ)": 9.46}, "agreement": "They agree on its sign, and span 0.53 eV (6% of ωB97M-V's).", "of_which_eV": {"zero-point": -0.19, "spin–orbit": 0.0}, "dissociation_energy_of_Mn(EtCp)2⁺_into_these_in_ωB97M-V_eV": 3.54}, {"dissociative ionisation": "e⁻ + Mn(EtCp)2 → Mn(EtCp) + EtCp⁺ + 2 e⁻", "eV": {"ωB97M-V": 11.06, "PBE0-D3(BJ)": 10.37, "r²SCAN-D4": 10.73, "B2GP-PLYP-D3(BJ)": 10.69}, "agreement": "They agree on its sign, and span 0.69 eV (6% of ωB97M-V's).", "of_which_eV": {"zero-point": -0.17, "spin–orbit": 0.0}, "dissociation_energy_of_Mn(EtCp)2⁺_into_these_in_ωB97M-V_eV": 5.05}, {"dissociative attachment": "e⁻ + Mn(EtCp)2 → Mn(EtCp)⁻ + EtCp", "eV": {"ωB97M-V": 2.35, "PBE0-D3(BJ)": 2.01, "r²SCAN-D4": 2.64, "B2GP-PLYP-D3(BJ)": 2.1}, "agreement": "They agree on its sign, and span 0.63 eV (27% of ωB97M-V's).", "of_which_eV": {"zero-point": -0.23, "spin–orbit": 0.0}, "dissociation_energy_of_Mn(EtCp)2⁻_into_these_in_ωB97M-V_eV": 2.71}, {"dissociative attachment": "e⁻ + Mn(EtCp)2 → Mn(EtCp) + EtCp⁻", "eV": {"ωB97M-V": 1.47, "PBE0-D3(BJ)": 0.94, "r²SCAN-D4": 1.39, "B2GP-PLYP-D3(BJ)": 1.16}, "agreement": "They agree on its sign, and span 0.53 eV (36% of ωB97M-V's).", "of_which_eV": {"zero-point": -0.22, "spin–orbit": 0.0}, "dissociation_energy_of_Mn(EtCp)2⁻_into_these_in_ωB97M-V_eV": 1.83}, {"ion pair": "e⁻ + Mn(EtCp)2 → Mn(EtCp)⁺ + EtCp⁻ + e⁻", "eV": {"ωB97M-V": 7.89, "PBE0-D3(BJ)": 7.47, "r²SCAN-D4": 8.04, "B2GP-PLYP-D3(BJ)": 7.73}, "agreement": "They agree on its sign, and span 0.57 eV (7% of ωB97M-V's).", "of_which_eV": {"zero-point": -0.22, "spin–orbit": 0.0}}]}], "notes": ["In ωB97M-V the lowest dissociative ionisation here is e⁻ + Mn(EtCp)2 → Mn(EtCp)⁺ + EtCp + 2 e⁻, at 9.55 eV. It's the lowest in the other methods too.", "In ωB97M-V the lowest dissociative attachment here is e⁻ + Mn(EtCp)2 → Mn(EtCp) + EtCp⁻, at 1.47 eV. It's the lowest in the other methods too."]}, "structures": [{"species": "Mn(EtCp)2", "spin": "doublet", "⟨S²⟩_in_ωB97M-V": 0.76, "spins_relaxed": ["doublet", "sextet"], "electronic_energies_of_other_low_spins_over_this_one_eV": {"sextet": {"ωB97M-V": 0.11, "PBE0-D3(BJ)": -0.19, "r²SCAN-D4": 0.37, "B2GP-PLYP-D3(BJ)": -0.04}}, "in_ωB97X-D3(BJ)": {"parts": [{"part": "Mn", "count": 1, "Hirshfeld_charge_e": 0.09, "Hirshfeld_spin": 0.96}, {"part": "EtCp", "count": 2, "distances_Å": {"Mn–C": [2.08, 2.104, 2.106, 2.151, 2.163]}, "Hirshfeld_charge_e": -0.05, "Hirshfeld_spin": 0.02}], "angles_degrees": {"EtCp–Mn–EtCp": [180]}, "zero_point_energy_eV": 7.748, "atoms_Å": "Mn 0.000 0.000 0.000; C -1.537 -0.340 1.466; C -1.651 -1.324 0.448; C -2.850 -1.588 -0.427; C -3.814 -0.409 -0.541; C -0.410 -2.027 0.395; C 0.465 -1.480 1.386; C -0.240 -0.428 2.046; H -2.298 0.394 1.727; H -3.389 -2.464 -0.025; H -2.499 -1.885 -1.428; H -4.633 -0.635 -1.241; H -4.268 -0.165 0.432; H -3.292 0.493 -0.900; H -0.180 -2.848 -0.284; H 1.477 -1.817 1.608; H 0.144 0.202 2.849; C 1.298 0.249 -1.698; C -0.007 0.687 -2.050; C -0.869 0.158 -3.168; C -0.502 -1.251 -3.630; C -0.365 1.729 -1.144; C 0.723 1.936 -0.237; C 1.752 1.010 -0.585; H 1.841 -0.570 -2.170; H -1.923 0.185 -2.846; H -0.799 0.853 -4.023; H -0.523 -1.960 -2.787; H 0.509 -1.281 -4.065; H -1.204 -1.609 -4.400; H -1.308 2.276 -1.154; H 0.765 2.678 0.560; H 2.715 0.897 -0.086"}}, {"species": "Mn(EtCp)2⁺", "spin": "triplet", "⟨S²⟩_in_ωB97M-V": 2.07, "spins_relaxed": ["singlet", "triplet", "quintet"], "electronic_energies_of_other_low_spins_over_this_one_eV": {"quintet": {"ωB97M-V": 0.35, "PBE0-D3(BJ)": 0.32, "r²SCAN-D4": 0.66, "B2GP-PLYP-D3(BJ)": 0.83}}, "starts_relaxed": {"by the learned potential": 84, "by DFT": 7}, "in_ωB97X-D3(BJ)": {"parts": [{"part": "Mn", "count": 1, "Hirshfeld_charge_e": 0.26, "Hirshfeld_spin": 2.06}, {"part": "EtCp", "count": 2, "distances_Å": {"Mn–C": [2.081, 2.101, 2.108, 2.148, 2.174]}, "Hirshfeld_charge_e": 0.37, "Hirshfeld_spin": -0.03}], "angles_degrees": {"EtCp–Mn–EtCp": [179]}, "zero_point_energy_eV": 7.761, "atoms_Å": "Mn 0.000 0.000 0.000; C -1.528 -0.365 1.464; C -1.626 -1.369 0.459; C -2.818 -1.667 -0.409; C -3.838 -0.534 -0.498; C -0.362 -2.036 0.407; C 0.500 -1.462 1.395; C -0.227 -0.418 2.046; H -2.305 0.357 1.717; H -3.299 -2.570 0.005; H -2.465 -1.954 -1.412; H -4.657 -0.807 -1.179; H -4.289 -0.317 0.483; H -3.382 0.395 -0.874; H -0.103 -2.846 -0.276; H 1.525 -1.764 1.610; H 0.146 0.231 2.838; C 1.278 0.266 -1.707; C -0.030 0.714 -2.051; C -0.900 0.195 -3.164; C -0.512 -1.188 -3.682; C -0.379 1.743 -1.122; C 0.717 1.941 -0.223; C 1.744 1.016 -0.587; H 1.816 -0.549 -2.191; H -1.950 0.206 -2.828; H -0.845 0.929 -3.985; H -0.523 -1.941 -2.878; H 0.494 -1.186 -4.129; H -1.214 -1.517 -4.461; H -1.328 2.281 -1.104; H 0.760 2.665 0.591; H 2.707 0.893 -0.092"}}, {"species": "Mn(EtCp)2⁻", "spin": "singlet", "spins_relaxed": ["singlet", "triplet", "quintet"], "electronic_energies_of_other_low_spins_over_this_one_eV": {"quintet": {"ωB97M-V": 0.58, "PBE0-D3(BJ)": 0.3, "r²SCAN-D4": 0.89, "B2GP-PLYP-D3(BJ)": 1.51}}, "starts_relaxed": {"by the learned potential": 112, "by DFT": 7}, "in_ωB97X-D3(BJ)": {"parts": [{"part": "Mn", "count": 1, "Hirshfeld_charge_e": 0.0}, {"part": "EtCp", "count": 2, "distances_Å": {"Mn–C": [2.063, 2.067, 2.069, 2.071, 2.071]}, "Hirshfeld_charge_e": -0.5}], "angles_degrees": {"EtCp–Mn–EtCp": [179]}, "zero_point_energy_eV": 7.651, "atoms_Å": "Mn 0.000 0.000 0.000; C -0.461 -0.068 2.013; C -1.636 -0.297 1.221; C -2.905 0.513 1.282; C -3.711 0.496 -0.018; C -1.395 -1.468 0.424; C -0.072 -1.944 0.711; C 0.505 -1.078 1.695; H -0.328 0.750 2.726; H -2.638 1.555 1.531; H -3.551 0.154 2.110; H -4.596 1.153 0.046; H -3.080 0.826 -0.857; H -4.066 -0.521 -0.252; H -2.091 -1.913 -0.289; H 0.410 -2.815 0.263; H 1.506 -1.167 2.121; C 1.749 0.747 -0.808; C 1.032 -0.021 -1.787; C 1.572 -1.214 -2.531; C 0.491 -2.192 -2.996; C -0.251 0.601 -1.964; C -0.329 1.732 -1.086; C 0.909 1.824 -0.371; H 2.759 0.532 -0.451; H 2.161 -0.884 -3.411; H 2.280 -1.744 -1.869; H -0.185 -1.718 -3.726; H -0.120 -2.513 -2.140; H 0.931 -3.083 -3.478; H -1.039 0.263 -2.639; H -1.179 2.411 -0.983; H 1.165 2.575 0.378"}}], "notes_on_the_results": {"doubts": ["ωB97M-V lies 0.38 eV outside the other functionals' range for the adiabatic ionisation energy (and over 0.3 eV for the vertical ionisation energy and 1 threshold), so the main value is unsure. In smaller compounds of transition metals where it did so, CCSD(T) usually lay towards the others.", "The double hybrid lies 0.62 eV outside the other functionals' range for the adiabatic electron affinity. Either side may be wrong, as where one determinant describes a species badly.", "The methods disagree on the spin of Mn(EtCp)2: the sextet is lower in PBE0-D3(BJ) and B2GP-PLYP-D3(BJ), by up to 0.19 eV. The relaxed Mn(EtCp)2 is taken as the doublet in every method.", "The methods disagree on the spin of EtCp⁺: the singlet is lower in ωB97M-V, by up to 0.08 eV. The relaxed EtCp⁺ is taken as the triplet in every method."]}, "run_times": ["ωB97X-D3(BJ) relaxations of a neutral species, with its vibrations, and its single points in four functionals and with spin–orbit coupling, and its ions at that structure, its Hartree–Fock orbitals and its dipole in small fields, in PySCF (33 atoms): 8,467 s on 16 vCPUs (Intel Xeon).", "search over the ions' shapes, conformers and spins, with the learned potential OrbMol-v2, 3 runs (16 to 33 atoms): 90 to 1,198 s each on 4 vCPUs (AMD EPYC).", "ωB97X-D3(BJ) relaxations of a cation, with its vibrations, and its single points in four functionals and with spin–orbit coupling, in PySCF (33 atoms): 9,838 s on 16 vCPUs (AMD EPYC).", "ωB97X-D3(BJ) relaxations of an anion, with its vibrations, and its single points in four functionals and with spin–orbit coupling, in PySCF (33 atoms): 10,012 s on 16 vCPUs (AMD EPYC).", "ωB97X-D3(BJ) relaxations of a neutral species, with its vibrations, and its single points in four functionals and with spin–orbit coupling, and its ions at that structure, its Hartree–Fock orbitals and its dipole in small fields, in PySCF, 2 runs (16 to 17 atoms): 939 to 967 s each on 8 vCPUs (AMD EPYC, Intel Xeon).", "ωB97X-D3(BJ) relaxations of a cation, with its vibrations, and its single points in four functionals and with spin–orbit coupling, in PySCF, 2 runs (16 to 17 atoms): 622 to 1,123 s each on 8 vCPUs (AMD EPYC, Intel Xeon).", "ωB97X-D3(BJ) relaxations of an anion, with its vibrations, and its single points in four functionals and with spin–orbit coupling, in PySCF, 2 runs (16 to 17 atoms): 391 to 1,750 s each on 8 vCPUs (Intel Xeon)."]}